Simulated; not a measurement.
{"formula": "Cu2FeSiS4", "space_group": "Pmn2_1", "property": "effective masses", "method": {"name": "r²SCAN without spin–orbit coupling or phonons, as the bare bands' conductivity masses, averaged over each edge's carriers at 300 K", "program": "The DFT code and BoltzTraP2 26.3.1"}, "notes": ["A carrier's mass is the harmonic mean over directions.", "The distance to the next band is the least at one k-point, among the states within 0.1 eV of the edge.", "The masses are averaged over magnetic domains.", "The moments are held in their order, which a real crystal may have lost at 300 K. Another order, even of nearly the same energy, can halve or double a heavy mass.", "The remaining notes are on the crystal's structure and ground state.", "r²SCAN can choose the wrong magnetic order, or give one to a crystal that really has none."], "caution": "Some of these results are doubtful; see the notes after them.", "values": {"electron_mass_mₑ": 23, "electron_masses_by_direction_mₑ": {"along a": 18, "along c": 20, "along b": 36}, "electron_density_of_states_mass_mₑ": 19, "effective_density_of_conduction_states_at_300_K_per_cm3": 2.1e+21, "distance_to_the_next_conduction_band_of_its_spin_eV": 0.0, "hole_mass_mₑ": 7.1, "hole_masses_by_direction_mₑ": {"along b": 6.0, "along a": 6.0, "along c": 11}, "hole_density_of_states_mass_mₑ": 10, "effective_density_of_valence_states_at_300_K_per_cm3": 8.3e+20, "distance_to_the_next_valence_band_of_its_spin_eV": 0.0}, "structure": {"cell": {"a": 7.388, "b": 6.343, "c": 6.106}, "sites": [["Cu", "4b", 0.2483, 0.1737, 0], ["Fe", "2a", 0, 0.3442, 0.4879], ["Si", "2a", 0, 0.6707, 0.9896], ["S", "2a", 0, 0.3523, 0.8717], ["S", "2a", 0, 0.6789, 0.3422], ["S", "4b", 0.2372, 0.832, 0.8726]], "relaxed_in": "r²SCAN", "starting_structure": "a calculated one from the Materials Project"}, "ground_state": {"method": "r²SCAN", "program": "dft", "energy_above_hull_meV_per_atom": 0, "magnetic_order": "antiferromagnetic"}, "notes_on_the_results": {"notes": ["The gap of these bands, 0.90 eV, is well under HSE06's, 2.51, but HSE06 can overstate the gaps of such compounds, so either may be the nearer.", "The magnetic cell is twice as large as the crystal's primitive cell. That folds the bands, so the next band can be the same one, brought from another wavevector.", "The remaining notes are on the crystal's structure and ground state.", "Without a U, the gap in r²SCAN of a compound with moments on an open d shell can be several times too narrow."], "on_the_method": {"known_error": "We have no test on magnets or on bands as narrow as its electrons' and holes', whose masses depend strongly on the functional, and whose real carriers often hop as small polarons."}}, "run_times": {"this_property": ["r²SCAN single point with band energies, 8 runs (32 atoms, 75 k-points, spin-polarised): from 83 s (bands at 2 k-points) to 6.3 min (bands at 160 k-points) on 16 vCPUs, summing to 37 min.", "BoltzTraP2, band interpolation and Boltzmann transport (32 atoms, 20 bands, 435 irreducible k-points): 8 s on 4 vCPUs (AMD EPYC).", "Together these used 9.8 vCPU-hours."]}}